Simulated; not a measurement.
{"formula": "Fr2GaCl5", "space_group": "I4mm", "property": "refractive index and optical absorption", "method": {"name": "r²SCAN+rVV10 by independent particles, moved to HSE06's gap, without excitons, local fields, phonons or spin–orbit coupling", "program": "dft", "known_error": "In our tests on 54 crystals with direct gaps over 1.2 eV, it missed the refractive index measured below the gap by 3% on average, while Abbe numbers were about a quarter too high, and absorption near the edge was often only half the measured."}, "notes": ["The onsets rest on HSE06's gap, which is too narrow in such halides, and leave out excitons, which lower a real edge and so take back part of that error. In our tests on five, that gap lay from 1.5 eV under the measured edge of absorption to 0.3 above it.", "The remaining notes are on the crystal's structure and ground state.", "Nearly all the compounds of Fr from which the hull is built are copies of like elements' compounds, so a missing competing phase is likelier than usual.", "The gap of a halide in r²SCAN+rVV10 is typically 25 to 35% too narrow, by our tests."], "values": {"refractive_index_at_long_wavelengths": 1.67, "electronic_permittivity": 2.78, "refractive_index_at_589_nm": 1.69, "refractive_index_at_589_nm_by_polarisation": {"across c": 1.7, "along c": 1.67}, "birefringence_at_long_wavelengths": 0.028, "birefringence_at_589_nm": 0.032, "abbe_number": 45, "onset_of_direct_absorption_at_1_per_μm_eV": 5.28, "onset_above_band_gap_eV": 0.38, "onset_of_direct_absorption_at_10_per_μm_eV": 5.94, "direct_absorption_at_589_nm_per_μm": 0, "efficiency_of_an_ideal_solar_cell_0.5_μm_thick_by_direct_absorption_percent": 0.0}, "structure": {"cell": {"a": 7.509, "c": 9.826}, "sites": [["Fr", "4b", 0, 0.5, 0], ["Ga", "2a", 0, 0, 0.204], ["Cl", "2a", 0, 0, 0.9782], ["Cl", "8c", 0.2145, 0.2145, 0.2543]], "relaxed_in": "r²SCAN+rVV10", "starting_structure": "a guess, made by putting other elements into another crystal's structure, with its cell estimated from like compounds, by learned potentials and a fit to DFT's volumes"}, "ground_state": {"method": "r²SCAN+rVV10", "program": "dft", "energy_above_hull_meV_per_atom": 36, "magnetic_order": "none"}, "notes_on_the_results": {"notes": ["Every transition is moved up by 0.94 eV, which makes the least direct gap 4.90 eV, as in HSE06. That is also its band gap.", "The transition across r²SCAN+rVV10's least direct gap, at Γ, is forbidden or nearly so: its Kane energy 2|p|²/m is under 0.01 eV. The first transition at that point whose mean Kane energy is 1 eV or more lies 0.36 eV higher.", "Direct absorption that is under 1 per μm, but can still matter in a thick piece, begins at the least direct gap of 4.90 eV.", "Some polarisation reaches 1 per μm at 5.26 eV, and at 5.59 eV all of them do, a spread of 0.33 eV. By axis, it is first reached at 5.26 eV across c and 5.59 eV along c.", "Up to 12 eV, the mean ε₂, smoothed by 0.1 eV, has peaks of 1.0 at 6.2 eV, 3.0 at 8.4 eV, 3.9 at 9.6 eV and 3.7 at 10.8 eV."]}, "run_times": {"this_property": ["HSE06 single point with band energies (8 atoms, 3×3×3 k-mesh, bands at 4 k-points): 40 s on 16 vCPUs (Intel Xeon).", "r²SCAN+rVV10 single point with independent-particle optics, 2 runs (8 atoms, 75 k-points): 36 s (1 k-point for the optics, 23 empty bands) and 3.0 min (48 empty bands, k·p interpolation between the k-points) on 4 vCPUs (Intel Xeon).", "Together these used 25 vCPU-minutes."]}}